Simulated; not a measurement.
{"material": "amorphous Si₀.₇Ta₀.₃O₁.₈₄N₀.₂ on 4H-SiC", "family": "amorphous insulators on GaN and silicon carbide", "design": {"channel": "4H-SiC", "host": "Si", "guest": "Ta", "share": 0.3, "nitrogen": 0.1}, "what": "one periodic stack of amorphous Si₀.₇Ta₀.₃O₁.₈₄N₀.₂ and 4H-SiC(0001), with two interfaces", "formula": "Ta10C120H24N8O73Si144", "method": "Quenched from the melt with the learned potential PET-MAD, and partly relaxed in r²SCAN with the channel's inner planes held. The barriers use this stack's line-up, HSE06 edges for the channel, and dielectric-dependent PBE0 edges for the vibrating glass. The channel is two mirrored halves, whose backs are capped with hydrogen and face each other across a gap.", "check_against_measurements": {"summary": "Barriers for holes were compared with 18 photoemission values from three groups, mostly of simple oxides on GaN. A change of insulator within one group's values was 0.63 eV off, against 1.03 eV for predicting no change, but among the metal oxides alone it was hardly better than predicting no change. Barriers for electrons failed the same check (1.6 eV off, no better than no change), and oxynitrides, the interface's own dipole and the other properties are unchecked.", "properties": {"barrier for holes": {"bar": "missed, with an error in a change of 0.63 eV, where 0.5 was allowed and predicting no change gives 1.03", "least_change_taken_as_resolved": "0.65 eV"}}, "failed": {"barrier for electrons": "an error in a change of 1.63 eV, against a bar of 0.50 and 1.60 for predicting no change"}}, "known_limit": "Against 12 measured cases on GaN and SiC, ten of this method's conduction edges were within about 0.8 eV, as often high as low. MgO's was about 3 eV too low, and that of an oxide of Al and Ti 1.5 eV too high. So a change in the barrier for electrons between insulators was no better than predicting none.", "caveats": ["By our own rule, a cell is partly crystallised if its cations' strongest Bragg peak is over half a perfect crystal's. Glassy ones have 0.15 to 0.4 of it, and some lie between.", "The hybrid's gaps of these glasses can miss those of real films by about 2 eV either way. Silica's is 9.9 eV against a measured 8.9 (Afanas'ev and Stesmans, 2000), and MgO's barriers on GaN are 2.3 eV for holes and 0.1 for electrons, against a measured 1.2 and 2.8 (Supardan and colleagues, 2019)."], "against_photoemission": "This very pair wasn't compared. In the check's SiO₂ on 4H-SiC, the insulator's conduction edge over the channel's valence edge is 0.13 eV above one group's measured value, and the barrier for holes is 0.88 eV above one group's measured value. Nitrogen moves the valence edge, and this design may miss by another amount.", "quench_ps": 13.8, "partly_crystallised": false, "strongest_bragg_peak_of_the_cations": 0.208, "barriers_ev": {"electrons": 2.451, "holes": 0.975}, "r2scan_gap_at_one_k_point_ev": 0.898, "largest_force_left_ev_angstrom": 0.111, "structure_from_learned_potential": {"lattice_angstrom": [[9.228, 5.328, 0.0], [-9.228, 5.328, 0.0], [0.0, 0.0, 45.856]], "sites_fractional": [["Si", 0.9981, 0.5009, 0.5958], ["Si", 0.163, 0.8304, 0.5989], ["Si", 0.9976, 0.0023, 0.5981], ["Si", 0.164, 0.3361, 0.5945], ["Si", 0.3333, 0.6638, 0.5967], ["Si", 0.3299, 0.179, 0.601], ["Si", 0.5081, 0.5072, 0.5976], ["Si", 0.6662, 0.8326, 0.5968], ["Si", 0.5058, 0.0005, 0.601], ["Si", 0.6671, 0.3341, 0.5965], ["Si", 0.8336, 0.6703, 0.5969], ["Si", 0.8345, 0.1723, 0.5942], ["C", 0.167, 0.667, 0.5839], ["C", 0.3346, 0.0051, 0.5891], ["C", 0.1641, 0.1668, 0.5838], ["C", 0.3376, 0.5003, 0.5833], ["C", 0.4996, 0.8342, 0.5846], ["C", 0.5, 0.3358, 0.5853], ["C", 0.6692, 0.6703, 0.5824], ["C", 0.8317, 0.0015, 0.5841], ["C", 0.6632, 0.1657, 0.5832], ["C", 0.8326, 0.5032, 0.5832], ["C", 0.0006, 0.8365, 0.5844], ["C", 0.0005, 0.3381, 0.5813], ["Si", 0.1666, 0.6667, 0.5426], ["Si", 0.334, 0.0016, 0.5445], ["Si", 0.1664, 0.166, 0.5427], ["Si", 0.3347, 0.5003, 0.5423], ["Si", 0.5, 0.834, 0.543], ["Si", 0.4995, 0.3334, 0.5432], ["Si", 0.6669, 0.6671, 0.542], ["Si", 0.833, 0.9998, 0.5426], ["Si", 0.665, 0.1657, 0.5424], ["Si", 0.8331, 0.5007, 0.5423], ["Si", 0.0002, 0.8339, 0.5429], ["Si", 0.0001, 0.3344, 0.5413], ["C", 0.1667, 0.5, 0.5291], ["C", 0.3333, 0.8333, 0.5291], ["C", 0.1667, 1.0, 0.5291], ["C", 0.3333, 0.3333, 0.5291], ["C", 0.5, 0.6667, 0.5291], ["C", 0.5, 0.1667, 0.5291], ["C", 0.6667, 0.5, 0.5291], ["C", 0.8333, 0.8333, 0.5291], ["C", 0.6667, 1.0, 0.5291], ["C", 0.8333, 0.3333, 0.5291], ["C", 0.0, 0.6667, 0.5291], ["C", 0.0, 0.1667, 0.5291], ["Si", 0.1667, 0.5, 0.4878], ["Si", 0.3333, 0.8333, 0.4878], ["Si", 0.1667, 1.0, 0.4878], ["Si", 0.3333, 0.3333, 0.4878], ["Si", 0.5, 0.6667, 0.4878], ["Si", 0.5, 0.1667, 0.4878], ["Si", 0.6667, 0.5, 0.4878], ["Si", 0.8333, 0.8333, 0.4878], ["Si", 0.6667, 1.0, 0.4878], ["Si", 0.8333, 0.3333, 0.4878], ["Si", 0.0, 0.6667, 0.4878], ["Si", 0.0, 0.1667, 0.4878], ["C", 0.1667, 0.6667, 0.474], ["C", 0.3333, 0.0, 0.474], ["C", 0.1667, 0.1667, 0.474], ["C", 0.3333, 0.5, 0.474], ["C", 0.5, 0.8333, 0.474], ["C", 0.5, 0.3333, 0.474], ["C", 0.6667, 0.6667, 0.474], ["C", 0.8333, 0.0, 0.474], ["C", 0.6667, 0.1667, 0.474], ["C", 0.8333, 0.5, 0.474], ["C", 0.0, 0.8333, 0.474], ["C", 0.0, 0.3333, 0.474], ["Si", 0.1667, 0.6667, 0.4329], ["Si", 0.3333, 0.0, 0.4329], ["Si", 0.1667, 0.1667, 0.4329], ["Si", 0.3333, 0.5, 0.4329], ["Si", 0.5, 0.8333, 0.4329], ["Si", 0.5, 0.3333, 0.4329], ["Si", 0.6667, 0.6667, 0.4329], ["Si", 0.8333, 0.0, 0.4329], ["Si", 0.6667, 0.1667, 0.4329], ["Si", 0.8333, 0.5, 0.4329], ["Si", 0.0, 0.8333, 0.4329], ["Si", 0.0, 0.3333, 0.4329], ["C", 1.0, 0.5, 0.4193], ["C", 0.1667, 0.8333, 0.4193], ["C", 0.0, 0.0, 0.4193], ["C", 0.1667, 0.3333, 0.4193], ["C", 0.3333, 0.6667, 0.4193], ["C", 0.3333, 0.1667, 0.4193], ["C", 0.5, 0.5, 0.4193], ["C", 0.6667, 0.8333, 0.4193], ["C", 0.5, 1.0, 0.4193], ["C", 0.6667, 0.3333, 0.4193], ["C", 0.8333, 0.6667, 0.4193], ["C", 0.8333, 0.1667, 0.4193], ["Si", 1.0, 0.5, 0.378], ["Si", 0.1667, 0.8333, 0.378], ["Si", 0.0, 0.0, 0.378], ["Si", 0.1667, 0.3333, 0.378], ["Si", 0.3333, 0.6667, 0.378], ["Si", 0.3333, 0.1667, 0.378], ["Si", 0.5, 0.5, 0.378], ["Si", 0.6667, 0.8333, 0.378], ["Si", 0.5, 1.0, 0.378], ["Si", 0.6667, 0.3333, 0.378], ["Si", 0.8333, 0.6667, 0.378], ["Si", 0.8333, 0.1667, 0.378], ["C", 0.1667, 0.6667, 0.3642], ["C", 0.3333, 0.0, 0.3642], ["C", 0.1667, 0.1667, 0.3642], ["C", 0.3333, 0.5, 0.3642], ["C", 0.5, 0.8333, 0.3642], ["C", 0.5, 0.3333, 0.3642], ["C", 0.6667, 0.6667, 0.3642], ["C", 0.8333, 0.0, 0.3642], ["C", 0.6667, 0.1667, 0.3642], ["C", 0.8333, 0.5, 0.3642], ["C", 0.0, 0.8333, 0.3642], ["C", 0.0, 0.3333, 0.3642], ["H", 0.1667, 0.6667, 0.3409], ["H", 0.3333, 0.0, 0.3409], ["H", 0.1667, 0.1667, 0.3409], ["H", 0.3333, 0.5, 0.3409], ["H", 0.5, 0.8333, 0.3409], ["H", 0.5, 0.3333, 0.3409], ["H", 0.6667, 0.6667, 0.3409], ["H", 0.8333, 0.0, 0.3409], ["H", 0.6667, 0.1667, 0.3409], ["H", 0.8333, 0.5, 0.3409], ["H", 0.0, 0.8333, 0.3409], ["H", 0.0, 0.3333, 0.3409], ["Si", 0.9985, 0.5037, 0.9993], ["Si", 0.1701, 0.8392, 0.9973], ["Si", 0.9959, 0.0136, 0.9959], ["Si", 0.1634, 0.3345, 0.9985], ["Si", 0.3341, 0.6666, 0.0008], ["Si", 0.3334, 0.1691, 0.0018], ["Si", 0.4972, 0.5003, 0.0014], ["Si", 0.6631, 0.8365, 0.9992], ["Si", 0.4993, 0.9965, 0.9996], ["Si", 0.6607, 0.3346, 0.0017], ["Si", 0.8325, 0.6703, 0.0069], ["Si", 0.8296, 0.1766, 0.9989], ["C", 0.1649, 0.67, 0.012], ["C", 0.3333, 0.0001, 0.0132], ["C", 0.1641, 0.1685, 0.013], ["C", 0.3301, 0.4984, 0.0138], ["C", 0.499, 0.8331, 0.0148], ["C", 0.4987, 0.3364, 0.0151], ["C", 0.6657, 0.6703, 0.0136], ["C", 0.8293, 0.0059, 0.0119], ["C", 0.6619, 0.1678, 0.0138], ["C", 0.832, 0.5025, 0.0144], ["C", 0.0003, 0.841, 0.0102], ["C", 0.9989, 0.3378, 0.0132], ["Si", 0.1666, 0.6674, 0.0543], ["Si", 0.3335, 0.9993, 0.0547], ["Si", 0.1655, 0.1671, 0.0544], ["Si", 0.332, 0.499, 0.0549], ["Si", 0.5002, 0.8338, 0.0552], ["Si", 0.4995, 0.3335, 0.0557], ["Si", 0.666, 0.6675, 0.0557], ["Si", 0.8328, 0.002, 0.0539], ["Si", 0.6656, 0.1659, 0.0549], ["Si", 0.8333, 0.4999, 0.0559], ["Si", 0.0011, 0.836, 0.0545], ["Si", 0.0002, 0.334, 0.0546], ["C", 0.1667, 0.5, 0.0685], ["C", 0.3333, 0.8333, 0.0685], ["C", 0.1667, 1.0, 0.0685], ["C", 0.3333, 0.3333, 0.0685], ["C", 0.5, 0.6667, 0.0685], ["C", 0.5, 0.1667, 0.0685], ["C", 0.6667, 0.5, 0.0685], ["C", 0.8333, 0.8333, 0.0685], ["C", 0.6667, 1.0, 0.0685], ["C", 0.8333, 0.3333, 0.0685], ["C", 0.0, 0.6667, 0.0685], ["C", 0.0, 0.1667, 0.0685], ["Si", 0.1667, 0.5, 0.1098], ["Si", 0.3333, 0.8333, 0.1098], ["Si", 0.1667, 1.0, 0.1098], ["Si", 0.3333, 0.3333, 0.1098], ["Si", 0.5, 0.6667, 0.1098], ["Si", 0.5, 0.1667, 0.1098], ["Si", 0.6667, 0.5, 0.1098], ["Si", 0.8333, 0.8333, 0.1098], ["Si", 0.6667, 1.0, 0.1098], ["Si", 0.8333, 0.3333, 0.1098], ["Si", 0.0, 0.6667, 0.1098], ["Si", 0.0, 0.1667, 0.1098], ["C", 0.1667, 0.6667, 0.1236], ["C", 0.3333, 0.0, 0.1236], ["C", 0.1667, 0.1667, 0.1236], ["C", 0.3333, 0.5, 0.1236], ["C", 0.5, 0.8333, 0.1236], ["C", 0.5, 0.3333, 0.1236], ["C", 0.6667, 0.6667, 0.1236], ["C", 0.8333, 0.0, 0.1236], ["C", 0.6667, 0.1667, 0.1236], ["C", 0.8333, 0.5, 0.1236], ["C", 0.0, 0.8333, 0.1236], ["C", 0.0, 0.3333, 0.1236], ["Si", 0.1667, 0.6667, 0.1647], ["Si", 0.3333, 0.0, 0.1647], ["Si", 0.1667, 0.1667, 0.1647], ["Si", 0.3333, 0.5, 0.1647], ["Si", 0.5, 0.8333, 0.1647], ["Si", 0.5, 0.3333, 0.1647], ["Si", 0.6667, 0.6667, 0.1647], ["Si", 0.8333, 0.0, 0.1647], ["Si", 0.6667, 0.1667, 0.1647], ["Si", 0.8333, 0.5, 0.1647], ["Si", 0.0, 0.8333, 0.1647], ["Si", 0.0, 0.3333, 0.1647], ["C", 1.0, 0.5, 0.1783], ["C", 0.1667, 0.8333, 0.1783], ["C", 0.0, 0.0, 0.1783], ["C", 0.1667, 0.3333, 0.1783], ["C", 0.3333, 0.6667, 0.1783], ["C", 0.3333, 0.1667, 0.1783], ["C", 0.5, 0.5, 0.1783], ["C", 0.6667, 0.8333, 0.1783], ["C", 0.5, 1.0, 0.1783], ["C", 0.6667, 0.3333, 0.1783], ["C", 0.8333, 0.6667, 0.1783], ["C", 0.8333, 0.1667, 0.1783], ["Si", 1.0, 0.5, 0.2196], ["Si", 0.1667, 0.8333, 0.2196], ["Si", 0.0, 0.0, 0.2196], ["Si", 0.1667, 0.3333, 0.2196], ["Si", 0.3333, 0.6667, 0.2196], ["Si", 0.3333, 0.1667, 0.2196], ["Si", 0.5, 0.5, 0.2196], ["Si", 0.6667, 0.8333, 0.2196], ["Si", 0.5, 1.0, 0.2196], ["Si", 0.6667, 0.3333, 0.2196], ["Si", 0.8333, 0.6667, 0.2196], ["Si", 0.8333, 0.1667, 0.2196], ["C", 0.1667, 0.6667, 0.2334], ["C", 0.3333, 0.0, 0.2334], ["C", 0.1667, 0.1667, 0.2334], ["C", 0.3333, 0.5, 0.2334], ["C", 0.5, 0.8333, 0.2334], ["C", 0.5, 0.3333, 0.2334], ["C", 0.6667, 0.6667, 0.2334], ["C", 0.8333, 0.0, 0.2334], ["C", 0.6667, 0.1667, 0.2334], ["C", 0.8333, 0.5, 0.2334], ["C", 0.0, 0.8333, 0.2334], ["C", 0.0, 0.3333, 0.2334], ["H", 0.1667, 0.6667, 0.2567], ["H", 0.3333, 0.0, 0.2567], ["H", 0.1667, 0.1667, 0.2567], ["H", 0.3333, 0.5, 0.2567], ["H", 0.5, 0.8333, 0.2567], ["H", 0.5, 0.3333, 0.2567], ["H", 0.6667, 0.6667, 0.2567], ["H", 0.8333, 0.0, 0.2567], ["H", 0.6667, 0.1667, 0.2567], ["H", 0.8333, 0.5, 0.2567], ["H", 0.0, 0.8333, 0.2567], ["H", 0.0, 0.3333, 0.2567], ["Ta", 0.0649, 0.202, 0.9286], ["O", 0.0166, 0.0931, 0.885], ["O", 0.6878, 0.3329, 0.632], ["O", 0.8861, 0.5659, 0.6862], ["Ta", 0.7963, 0.9745, 0.8899], ["O", 0.5417, 0.533, 0.6332], ["O", 0.0092, 0.8779, 0.8565], ["O", 0.3129, 0.7503, 0.7328], ["Si", 0.8177, 0.3554, 0.9504], ["Si", 0.3258, 0.6032, 0.6656], ["Ta", 0.4573, 0.8904, 0.798], ["O", 0.4691, 0.7463, 0.7749], ["O", 0.5755, 0.4852, 0.7802], ["Si", 0.8905, 0.3762, 0.8136], ["Si", 0.7152, 0.5323, 0.8022], ["O", 0.8683, 0.1368, 0.9162], ["N", 0.7498, 0.0415, 0.7826], ["N", 0.8238, 0.9869, 0.8469], ["Ta", 0.6001, 0.951, 0.6738], ["O", 0.6569, 0.5555, 0.8329], ["O", 0.1123, 0.1889, 0.6754], ["O", 0.604, 0.8935, 0.9053], ["O", 0.2474, 0.5136, 0.8151], ["O", 0.2462, 0.3135, 0.7842], ["Si", 0.1953, 0.8088, 0.7296], ["O", 0.7986, 0.3804, 0.9163], ["O", 0.3159, 0.7905, 0.921], ["O", 0.1873, 0.3732, 0.9059], ["O", 0.0927, 0.8303, 0.9079], ["O", 0.3553, 0.1806, 0.9674], ["O", 0.8791, 0.615, 0.8825], ["O", 0.4605, 0.5755, 0.7327], ["Si", 0.1686, 0.4106, 0.7871], ["O", 0.9722, 0.4832, 0.6319], ["O", 0.1512, 0.3283, 0.963], ["N", 0.753, 0.5147, 0.74], ["O", 0.8444, 0.2024, 0.6288], ["N", 0.4971, 0.04, 0.7673], ["N", 0.2812, 0.6223, 0.8734], ["Si", 0.7884, 0.8316, 0.7084], ["O", 0.3348, 0.4555, 0.6708], ["O", 0.1703, 0.5731, 0.6768], ["Si", 0.3695, 0.0928, 0.7625], ["Si", 0.3659, 0.6454, 0.7484], ["N", 0.1672, 0.8211, 0.6943], ["O", 0.8255, 0.2157, 0.9638], ["O", 0.9963, 0.3592, 0.7897], ["Ta", 0.7546, 0.3935, 0.7081], ["O", 0.4401, 0.3353, 0.9204], ["O", 0.1776, 0.8524, 0.9619], ["O", 0.8341, 0.8258, 0.9003], ["Ta", 0.6737, 0.0591, 0.7474], ["O", 0.5754, 0.3699, 0.7004], ["O", 0.8057, 0.0375, 0.6684], ["Si", 0.3436, 0.1742, 0.9327], ["O", 0.5615, 0.0427, 0.7015], ["O", 0.5348, 0.9935, 0.6365], ["O", 0.4193, 0.3056, 0.8296], ["O", 0.6676, 0.8116, 0.6328], ["Si", 0.2674, 0.216, 0.8105], ["O", 0.7666, 0.4112, 0.8014], ["Si", 0.3261, 0.5145, 0.8909], ["Ta", 0.0726, 0.6792, 0.6687], ["O", 0.9895, 0.0041, 0.6336], ["O", 0.1821, 0.1213, 0.9229], ["O", 0.4256, 0.2471, 0.7455], ["O", 0.6747, 0.3458, 0.9661], ["O", 0.8213, 0.6765, 0.6331], ["O", 0.4499, 0.5954, 0.919], ["O", 0.8098, 0.2228, 0.8301], ["Si", 0.2328, 0.8774, 0.9277], ["O", 0.6194, 0.3842, 0.8746], ["O", 0.9887, 0.0437, 0.9617], ["O", 0.8357, 0.7846, 0.7376], ["O", 0.6974, 0.9132, 0.7179], ["N", 0.2806, 0.8036, 0.8163], ["O", 0.3317, 0.6493, 0.6315], ["Si", 0.0107, 0.0339, 0.8512], ["O", 0.7668, 0.2534, 0.7354], ["O", 0.4302, 0.479, 0.8703], ["O", 0.8195, 0.3023, 0.6783], ["O", 0.4611, 0.7498, 0.6788], ["Si", 0.2391, 0.3011, 0.654], ["O", 0.9401, 0.9269, 0.6909], ["Ta", 0.5386, 0.4473, 0.7403], ["O", 0.6451, 0.822, 0.9639], ["Si", 0.7445, 0.4794, 0.8984], ["O", 0.6929, 0.703, 0.683], ["O", 0.5077, 0.5042, 0.9665], ["O", 0.1534, 0.3393, 0.6295], ["Si", 0.9566, 0.789, 0.8868], ["O", 0.9919, 0.5087, 0.8354], ["Si", 0.5251, 0.4269, 0.8523], ["Ta", 0.4862, 0.8148, 0.9397], ["O", 0.8497, 0.6796, 0.7884], ["O", 0.5834, 0.9654, 0.8297], ["Si", 0.523, 0.5004, 0.9321], ["O", 0.3039, 0.1043, 0.7928], ["O", 0.3198, 0.2254, 0.6358], ["O", 0.967, 0.4938, 0.9638], ["O", 0.687, 0.5555, 0.922], ["Si", 0.8818, 0.6778, 0.7538], ["Si", 0.6805, 0.6763, 0.6481], ["Si", 0.7574, 0.0561, 0.8209], ["O", 0.3636, 0.0436, 0.9209], ["Si", 0.9617, 0.0448, 0.6666], ["O", 0.0407, 0.7026, 0.7465], ["Si", 0.8309, 0.3304, 0.6446], ["Ta", 0.1985, 0.6264, 0.8386], ["N", 0.1169, 0.1489, 0.828], ["O", 0.2467, 0.9662, 0.7432], ["O", 0.347, 0.6666, 0.966], ["O", 0.1363, 0.7957, 0.6334], ["O", 0.5038, 0.9724, 0.964], ["O", 0.2155, 0.5065, 0.7575]]}, "structure_after_r2scan": {"lattice_angstrom": [[9.228, 5.328, 0.0], [-9.228, 5.328, 0.0], [0.0, 0.0, 45.856]], "sites_fractional": [["Si", 0.9985, 0.4985, 0.596], ["Si", 0.163, 0.8282, 0.5998], ["Si", 0.9983, 0.0001, 0.598], ["Si", 0.1639, 0.3335, 0.5948], ["Si", 0.3332, 0.6615, 0.597], ["Si", 0.3301, 0.1761, 0.601], ["Si", 0.5076, 0.5043, 0.5975], ["Si", 0.6663, 0.8301, 0.597], ["Si", 0.5055, 0.998, 0.6009], ["Si", 0.6681, 0.3318, 0.597], ["Si", 0.8342, 0.668, 0.5968], ["Si", 0.8345, 0.1691, 0.5943], ["C", 0.1675, 0.6655, 0.5842], ["C", 0.3344, 0.0028, 0.5894], ["C", 0.1645, 0.1651, 0.5837], ["C", 0.337, 0.4983, 0.5834], ["C", 0.4995, 0.8317, 0.5847], ["C", 0.5008, 0.3335, 0.5854], ["C", 0.6693, 0.668, 0.5824], ["C", 0.832, 0.999, 0.584], ["C", 0.6635, 0.1637, 0.5832], ["C", 0.833, 0.5011, 0.5833], ["C", 0.0014, 0.8346, 0.5845], ["C", 0.0007, 0.3356, 0.5815], ["Si", 0.1666, 0.6664, 0.5429], ["Si", 0.3338, 0.001, 0.5447], ["Si", 0.1665, 0.1657, 0.5428], ["Si", 0.3346, 0.4999, 0.5425], ["Si", 0.5001, 0.8335, 0.5432], ["Si", 0.4997, 0.3329, 0.5433], ["Si", 0.667, 0.6668, 0.5421], ["Si", 0.8329, 0.9993, 0.5426], ["Si", 0.6649, 0.1653, 0.5426], ["Si", 0.8331, 0.5004, 0.5425], ["Si", 0.0004, 0.8336, 0.5431], ["Si", 0.0003, 0.3341, 0.5415], ["C", 0.1667, 0.5, 0.5291], ["C", 0.3333, 0.8333, 0.5291], ["C", 0.1667, 1.0, 0.5291], ["C", 0.3333, 0.3333, 0.5291], ["C", 0.5, 0.6667, 0.5291], ["C", 0.5, 0.1667, 0.5291], ["C", 0.6667, 0.5, 0.5291], ["C", 0.8333, 0.8333, 0.5291], ["C", 0.6667, 1.0, 0.5291], ["C", 0.8333, 0.3333, 0.5291], ["C", 0.0, 0.6667, 0.5291], ["C", 0.0, 0.1667, 0.5291], ["Si", 0.1667, 0.5, 0.4878], ["Si", 0.3333, 0.8333, 0.4878], ["Si", 0.1667, 1.0, 0.4878], ["Si", 0.3333, 0.3333, 0.4878], ["Si", 0.5, 0.6667, 0.4878], ["Si", 0.5, 0.1667, 0.4878], ["Si", 0.6667, 0.5, 0.4878], ["Si", 0.8333, 0.8333, 0.4878], ["Si", 0.6667, 1.0, 0.4878], ["Si", 0.8333, 0.3333, 0.4878], ["Si", 0.0, 0.6667, 0.4878], ["Si", 0.0, 0.1667, 0.4878], ["C", 0.1667, 0.6667, 0.474], ["C", 0.3333, 0.0, 0.474], ["C", 0.1667, 0.1667, 0.474], ["C", 0.3333, 0.5, 0.474], ["C", 0.5, 0.8333, 0.474], ["C", 0.5, 0.3333, 0.474], ["C", 0.6667, 0.6667, 0.474], ["C", 0.8333, 0.0, 0.474], ["C", 0.6667, 0.1667, 0.474], ["C", 0.8333, 0.5, 0.474], ["C", 0.0, 0.8333, 0.474], ["C", 0.0, 0.3333, 0.474], ["Si", 0.1667, 0.6667, 0.4329], ["Si", 0.3333, 0.0, 0.4329], ["Si", 0.1667, 0.1667, 0.4329], ["Si", 0.3333, 0.5, 0.4329], ["Si", 0.5, 0.8333, 0.4329], ["Si", 0.5, 0.3333, 0.4329], ["Si", 0.6667, 0.6667, 0.4329], ["Si", 0.8333, 0.0, 0.4329], ["Si", 0.6667, 0.1667, 0.4329], ["Si", 0.8333, 0.5, 0.4329], ["Si", 0.0, 0.8333, 0.4329], ["Si", 0.0, 0.3333, 0.4329], ["C", 1.0, 0.5, 0.4193], ["C", 0.1667, 0.8333, 0.4193], ["C", 0.0, 0.0, 0.4193], ["C", 0.1667, 0.3333, 0.4193], ["C", 0.3333, 0.6667, 0.4193], ["C", 0.3333, 0.1667, 0.4193], ["C", 0.5, 0.5, 0.4193], ["C", 0.6667, 0.8333, 0.4193], ["C", 0.5, 1.0, 0.4193], ["C", 0.6667, 0.3333, 0.4193], ["C", 0.8333, 0.6667, 0.4193], ["C", 0.8333, 0.1667, 0.4193], ["Si", 1.0, 0.5, 0.378], ["Si", 0.1667, 0.8333, 0.378], ["Si", 0.0, 0.0, 0.378], ["Si", 0.1667, 0.3333, 0.378], ["Si", 0.3333, 0.6667, 0.378], ["Si", 0.3333, 0.1667, 0.378], ["Si", 0.5, 0.5, 0.378], ["Si", 0.6667, 0.8333, 0.378], ["Si", 0.5, 1.0, 0.378], ["Si", 0.6667, 0.3333, 0.378], ["Si", 0.8333, 0.6667, 0.378], ["Si", 0.8333, 0.1667, 0.378], ["C", 0.1667, 0.6667, 0.3642], ["C", 0.3333, 0.0, 0.3642], ["C", 0.1667, 0.1667, 0.3642], ["C", 0.3333, 0.5, 0.3642], ["C", 0.5, 0.8333, 0.3642], ["C", 0.5, 0.3333, 0.3642], ["C", 0.6667, 0.6667, 0.3642], ["C", 0.8333, 0.0, 0.3642], ["C", 0.6667, 0.1667, 0.3642], ["C", 0.8333, 0.5, 0.3642], ["C", 0.0, 0.8333, 0.3642], ["C", 0.0, 0.3333, 0.3642], ["H", 0.1667, 0.6667, 0.3409], ["H", 0.3333, 0.0, 0.3409], ["H", 0.1667, 0.1667, 0.3409], ["H", 0.3333, 0.5, 0.3409], ["H", 0.5, 0.8333, 0.3409], ["H", 0.5, 0.3333, 0.3409], ["H", 0.6667, 0.6667, 0.3409], ["H", 0.8333, 0.0, 0.3409], ["H", 0.6667, 0.1667, 0.3409], ["H", 0.8333, 0.5, 0.3409], ["H", 0.0, 0.8333, 0.3409], ["H", 0.0, 0.3333, 0.3409], ["Si", 0.9992, 0.5005, 0.9997], ["Si", 0.1712, 0.8364, 0.9977], ["Si", 0.9966, 0.0101, 0.9963], ["Si", 0.1644, 0.3315, 0.9984], ["Si", 0.3353, 0.6634, 0.0007], ["Si", 0.3352, 0.1663, 0.0018], ["Si", 0.4989, 0.4976, 0.0012], ["Si", 0.6642, 0.8335, 0.9996], ["Si", 0.5, 0.9934, 0.9995], ["Si", 0.6616, 0.3315, 0.0018], ["Si", 0.8331, 0.6675, 0.0069], ["Si", 0.8307, 0.1728, 0.9992], ["C", 0.1661, 0.6673, 0.0122], ["C", 0.3342, 0.9978, 0.0136], ["C", 0.1661, 0.1661, 0.013], ["C", 0.3314, 0.4958, 0.0138], ["C", 0.4993, 0.8305, 0.015], ["C", 0.4996, 0.334, 0.0153], ["C", 0.6664, 0.6676, 0.014], ["C", 0.8301, 0.003, 0.0124], ["C", 0.6626, 0.1648, 0.0139], ["C", 0.8325, 0.5002, 0.0146], ["C", 0.0012, 0.8382, 0.0105], ["C", 0.0001, 0.3349, 0.0135], ["Si", 0.1669, 0.6668, 0.0542], ["Si", 0.3339, 0.9988, 0.0546], ["Si", 0.1659, 0.1668, 0.0542], ["Si", 0.3323, 0.4982, 0.0547], ["Si", 0.5002, 0.8334, 0.0551], ["Si", 0.4996, 0.3331, 0.0556], ["Si", 0.6661, 0.667, 0.0557], ["Si", 0.8327, 0.0014, 0.054], ["Si", 0.6652, 0.1652, 0.0548], ["Si", 0.8332, 0.4996, 0.0559], ["Si", 0.001, 0.8352, 0.0545], ["Si", 0.0006, 0.3335, 0.0545], ["C", 0.1667, 0.5, 0.0685], ["C", 0.3333, 0.8333, 0.0685], ["C", 0.1667, 1.0, 0.0685], ["C", 0.3333, 0.3333, 0.0685], ["C", 0.5, 0.6667, 0.0685], ["C", 0.5, 0.1667, 0.0685], ["C", 0.6667, 0.5, 0.0685], ["C", 0.8333, 0.8333, 0.0685], ["C", 0.6667, 1.0, 0.0685], ["C", 0.8333, 0.3333, 0.0685], ["C", 0.0, 0.6667, 0.0685], ["C", 0.0, 0.1667, 0.0685], ["Si", 0.1667, 0.5, 0.1098], ["Si", 0.3333, 0.8333, 0.1098], ["Si", 0.1667, 1.0, 0.1098], ["Si", 0.3333, 0.3333, 0.1098], ["Si", 0.5, 0.6667, 0.1098], ["Si", 0.5, 0.1667, 0.1098], ["Si", 0.6667, 0.5, 0.1098], ["Si", 0.8333, 0.8333, 0.1098], ["Si", 0.6667, 1.0, 0.1098], ["Si", 0.8333, 0.3333, 0.1098], ["Si", 0.0, 0.6667, 0.1098], ["Si", 0.0, 0.1667, 0.1098], ["C", 0.1667, 0.6667, 0.1236], ["C", 0.3333, 0.0, 0.1236], ["C", 0.1667, 0.1667, 0.1236], ["C", 0.3333, 0.5, 0.1236], ["C", 0.5, 0.8333, 0.1236], ["C", 0.5, 0.3333, 0.1236], ["C", 0.6667, 0.6667, 0.1236], ["C", 0.8333, 0.0, 0.1236], ["C", 0.6667, 0.1667, 0.1236], ["C", 0.8333, 0.5, 0.1236], ["C", 0.0, 0.8333, 0.1236], ["C", 0.0, 0.3333, 0.1236], ["Si", 0.1667, 0.6667, 0.1647], ["Si", 0.3333, 0.0, 0.1647], ["Si", 0.1667, 0.1667, 0.1647], ["Si", 0.3333, 0.5, 0.1647], ["Si", 0.5, 0.8333, 0.1647], ["Si", 0.5, 0.3333, 0.1647], ["Si", 0.6667, 0.6667, 0.1647], ["Si", 0.8333, 0.0, 0.1647], ["Si", 0.6667, 0.1667, 0.1647], ["Si", 0.8333, 0.5, 0.1647], ["Si", 0.0, 0.8333, 0.1647], ["Si", 0.0, 0.3333, 0.1647], ["C", 1.0, 0.5, 0.1783], ["C", 0.1667, 0.8333, 0.1783], ["C", 0.0, 0.0, 0.1783], ["C", 0.1667, 0.3333, 0.1783], ["C", 0.3333, 0.6667, 0.1783], ["C", 0.3333, 0.1667, 0.1783], ["C", 0.5, 0.5, 0.1783], ["C", 0.6667, 0.8333, 0.1783], ["C", 0.5, 1.0, 0.1783], ["C", 0.6667, 0.3333, 0.1783], ["C", 0.8333, 0.6667, 0.1783], ["C", 0.8333, 0.1667, 0.1783], ["Si", 1.0, 0.5, 0.2196], ["Si", 0.1667, 0.8333, 0.2196], ["Si", 0.0, 0.0, 0.2196], ["Si", 0.1667, 0.3333, 0.2196], ["Si", 0.3333, 0.6667, 0.2196], ["Si", 0.3333, 0.1667, 0.2196], ["Si", 0.5, 0.5, 0.2196], ["Si", 0.6667, 0.8333, 0.2196], ["Si", 0.5, 1.0, 0.2196], ["Si", 0.6667, 0.3333, 0.2196], ["Si", 0.8333, 0.6667, 0.2196], ["Si", 0.8333, 0.1667, 0.2196], ["C", 0.1667, 0.6667, 0.2334], ["C", 0.3333, 0.0, 0.2334], ["C", 0.1667, 0.1667, 0.2334], ["C", 0.3333, 0.5, 0.2334], ["C", 0.5, 0.8333, 0.2334], ["C", 0.5, 0.3333, 0.2334], ["C", 0.6667, 0.6667, 0.2334], ["C", 0.8333, 0.0, 0.2334], ["C", 0.6667, 0.1667, 0.2334], ["C", 0.8333, 0.5, 0.2334], ["C", 0.0, 0.8333, 0.2334], ["C", 0.0, 0.3333, 0.2334], ["H", 0.1667, 0.6667, 0.2567], ["H", 0.3333, 0.0, 0.2567], ["H", 0.1667, 0.1667, 0.2567], ["H", 0.3333, 0.5, 0.2567], ["H", 0.5, 0.8333, 0.2567], ["H", 0.5, 0.3333, 0.2567], ["H", 0.6667, 0.6667, 0.2567], ["H", 0.8333, 0.0, 0.2567], ["H", 0.6667, 0.1667, 0.2567], ["H", 0.8333, 0.5, 0.2567], ["H", 0.0, 0.8333, 0.2567], ["H", 0.0, 0.3333, 0.2567], ["Ta", 0.0703, 0.196, 0.9282], ["O", 0.0222, 0.0777, 0.8856], ["O", 0.6905, 0.3291, 0.6325], ["O", 0.8873, 0.5505, 0.687], ["Ta", 0.8023, 0.9626, 0.89], ["O", 0.5409, 0.5284, 0.6332], ["O", 0.0178, 0.8636, 0.857], ["O", 0.3078, 0.7133, 0.7334], ["Si", 0.8202, 0.3488, 0.9508], ["Si", 0.3255, 0.5961, 0.6656], ["Ta", 0.4636, 0.8583, 0.7974], ["O", 0.472, 0.7109, 0.7749], ["O", 0.5723, 0.4476, 0.7809], ["Si", 0.8928, 0.3479, 0.8151], ["Si", 0.7177, 0.5056, 0.8016], ["O", 0.8746, 0.1285, 0.916], ["N", 0.7517, 0.0171, 0.7831], ["N", 0.8321, 0.9697, 0.8474], ["Ta", 0.6019, 0.941, 0.6722], ["O", 0.6633, 0.5342, 0.8325], ["O", 0.1127, 0.1814, 0.6757], ["O", 0.6108, 0.885, 0.9059], ["O", 0.2516, 0.4801, 0.8176], ["O", 0.2568, 0.2882, 0.7844], ["Si", 0.1915, 0.774, 0.7313], ["O", 0.8033, 0.3695, 0.9166], ["O", 0.3179, 0.7824, 0.9216], ["O", 0.1976, 0.3636, 0.9055], ["O", 0.0912, 0.8168, 0.9094], ["O", 0.3643, 0.1759, 0.9676], ["O", 0.884, 0.6014, 0.8826], ["O", 0.4518, 0.5371, 0.7331], ["Si", 0.172, 0.3781, 0.7892], ["O", 0.9738, 0.4782, 0.6321], ["O", 0.1525, 0.3235, 0.963], ["N", 0.7458, 0.4919, 0.7398], ["O", 0.8431, 0.1947, 0.629], ["N", 0.5004, 0.0089, 0.7671], ["N", 0.2891, 0.6136, 0.8735], ["Si", 0.7958, 0.8169, 0.7083], ["O", 0.3344, 0.4483, 0.6709], ["O", 0.169, 0.5636, 0.6765], ["Si", 0.37, 0.0582, 0.7639], ["Si", 0.3622, 0.6103, 0.7491], ["N", 0.1694, 0.8031, 0.6964], ["O", 0.8265, 0.209, 0.9642], ["O", 0.9993, 0.3245, 0.7925], ["Ta", 0.755, 0.3718, 0.7086], ["O", 0.4416, 0.3268, 0.9208], ["O", 0.1811, 0.8481, 0.9625], ["O", 0.8371, 0.8117, 0.9004], ["Ta", 0.682, 0.0395, 0.7476], ["O", 0.5719, 0.3377, 0.7014], ["O", 0.8084, 0.0287, 0.6694], ["Si", 0.347, 0.166, 0.9329], ["O", 0.5683, 0.0291, 0.7013], ["O", 0.534, 0.9888, 0.6364], ["O", 0.4231, 0.2824, 0.8317], ["O", 0.6675, 0.8071, 0.6332], ["Si", 0.2768, 0.1922, 0.8113], ["O", 0.7755, 0.3895, 0.8019], ["Si", 0.3354, 0.506, 0.8902], ["Ta", 0.0714, 0.671, 0.6692], ["O", 0.9913, 0.999, 0.6335], ["O", 0.1825, 0.1086, 0.9252], ["O", 0.4218, 0.2086, 0.746], ["O", 0.6782, 0.3415, 0.9663], ["O", 0.8213, 0.6717, 0.633], ["O", 0.456, 0.5877, 0.9189], ["O", 0.8015, 0.1939, 0.8312], ["Si", 0.2346, 0.8694, 0.9282], ["O", 0.6225, 0.3677, 0.8756], ["O", 0.9871, 0.0381, 0.9623], ["O", 0.8519, 0.7688, 0.7361], ["O", 0.7067, 0.897, 0.7194], ["N", 0.2838, 0.7723, 0.8144], ["O", 0.3324, 0.6461, 0.6318], ["Si", 0.0184, 0.0187, 0.8515], ["O", 0.7712, 0.2354, 0.7363], ["O", 0.4421, 0.4709, 0.8704], ["O", 0.8261, 0.2918, 0.6782], ["O", 0.4638, 0.74, 0.679], ["Si", 0.2382, 0.2942, 0.6541], ["O", 0.9443, 0.9142, 0.6898], ["Ta", 0.5306, 0.4101, 0.7409], ["O", 0.6475, 0.8175, 0.9645], ["Si", 0.7489, 0.4669, 0.8984], ["O", 0.695, 0.6912, 0.6829], ["O", 0.5164, 0.5004, 0.9665], ["O", 0.1523, 0.3334, 0.6298], ["Si", 0.9599, 0.7751, 0.887], ["O", 0.9947, 0.4773, 0.8375], ["Si", 0.5313, 0.411, 0.8525], ["Ta", 0.4894, 0.8082, 0.9396], ["O", 0.8474, 0.6548, 0.7876], ["O", 0.5849, 0.9292, 0.8301], ["Si", 0.5283, 0.4925, 0.932], ["O", 0.3178, 0.0807, 0.7952], ["O", 0.3195, 0.2203, 0.6357], ["O", 0.9672, 0.4886, 0.9643], ["O", 0.6916, 0.5433, 0.9221], ["Si", 0.881, 0.652, 0.7531], ["Si", 0.6803, 0.6699, 0.6479], ["Si", 0.7577, 0.0298, 0.8213], ["O", 0.3658, 0.0351, 0.921], ["Si", 0.964, 0.0356, 0.6666], ["O", 0.0348, 0.6614, 0.7468], ["Si", 0.8334, 0.3251, 0.6447], ["Ta", 0.2015, 0.5998, 0.8382], ["N", 0.1251, 0.1332, 0.8284], ["O", 0.2377, 0.9225, 0.7485], ["O", 0.3506, 0.6596, 0.9661], ["O", 0.1369, 0.7942, 0.6343], ["O", 0.5053, 0.9661, 0.9642], ["O", 0.2123, 0.4766, 0.7601]]}, "definitions": "The barrier for holes is the channel's valence edge less the insulator's, and that for electrons is the insulator's conduction edge less the channel's. By our own rule, the glass's valence edge passes over one filled level for every 20 anions, which in oxides usually puts it 0.2 to 0.7 eV under the highest, and with nitrogen can put it further. Its conduction edge passes over up to as many empty levels that are spread over fewer than ten atoms.", "run_times": ["r²SCAN and HSE06 on the channel's crystal (8 atoms): 8 s on 16 vCPUs (Intel Xeon).", "melt, quench and vibrations of the glass with PET-MAD, 6 runs (110 atoms): 2,217 to 2,674 s each on 4 vCPUs (AMD EPYC).", "r²SCAN relaxation of the glass in the DFT code, 6 runs (110 atoms): 264 to 508 s each on 16 vCPUs (AMD EPYC, Intel Xeon).", "levels of the glass in the DFT code, once with HSE06 and twice with dielectric-dependent PBE0, 6 runs (110 atoms): 208 to 388 s each on 16 vCPUs (AMD EPYC, Intel Xeon).", "melt and quench of the insulator on the channel with PET-MAD, 10 runs (283 atoms): 765 to 2,012 s each on 16 vCPUs (AMD EPYC, Intel Xeon).", "r²SCAN relaxation of the stack in the DFT code, 10 runs (379 atoms): 174 to 486 s each on 16 vCPUs (AMD EPYC, Intel Xeon)."]}